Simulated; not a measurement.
{"formula": "CaZnSi", "space_group": "P6_3/mmc", "property": "relaxed structure and formation energy", "method": {"name": "r²SCAN", "program": "dft", "known_error": "On alloys and other crystals with few anions or none in our tests, it missed measured formation enthalpies by 0.05 eV per atom and volumes by 1.5% on average."}, "notes": ["A learned potential took the relaxation's first steps, and DFT finished it. No distortion of lower symmetry was looked for, except any that an order of spins or orbitals brings, so the crystal may be unstable against one.", "The hull is built from a list of measured and predicted phases of these elements, in the same method. Most of those were relaxed by a learned potential and then loosely by DFT, which in a few left the potential's cell as it was.", "The states at the Fermi level are averaged over about 0.1 eV.", "The formation energy is relative to fcc Ca, hcp Zn and diamond Si."], "structure": {"cell": {"a": 4.195, "c": 8.285}, "sites": [["Ca", "2a", 0, 0, 0], ["Zn", "2c", "1/3", "2/3", 0.25], ["Si", "2d", "1/3", "2/3", 0.75]], "relaxed_in": "r²SCAN", "before_relaxation": {"source": "a calculated one from the Materials Project", "space_group": "P6_3/mmc", "cell": {"a": 4.194, "c": 8.321}, "sites": [["Ca", "2a", 0, 0, 0], ["Zn", "2c", "1/3", "2/3", 0.25], ["Si", "2d", "1/3", "2/3", 0.75]]}}, "values": {"formation_energy_eV_per_atom": -0.53, "energy_above_hull_meV_per_atom": 0, "cohesive_energy_eV_per_atom": 3.27, "band_gap_eV": 0.0, "states_at_fermi_level_per_eV_per_atom": 0.14, "unenhanced_sommerfeld_coefficient_mJ_per_K2_per_mol_of_atoms": 0.32, "density_g_per_cm3": 3.51, "volume_Å3_per_atom": 21.04, "magnetic_order": "none", "dimensions_of_bonding": 3, "is_polar": false, "nearest_neighbours_Å": {"Zn–Si": 2.42, "Ca–Zn": 3.19}, "neighbours": {"Ca": "6 Zn at 3.19 Å and 6 Si at 3.19 Å", "Zn": "3 Si at 2.42 Å and 6 Ca at 3.19 Å", "Si": "3 Zn at 2.42 Å and 6 Ca at 3.19 Å"}, "lowest_mixture_of_other_formulas": [{"formula": "Ca3Zn4Si2", "space_group": "C2/m", "share_of_atoms": 0.5, "formation_energy_eV_per_atom": -0.433, "structure_is_from": "Alexandria"}, {"formula": "Ca3Zn2Si4", "space_group": "P-62m", "share_of_atoms": 0.5, "formation_energy_eV_per_atom": -0.519, "structure_is_from": "our own calculations"}], "energy_above_that_mixture_meV_per_atom": -54}, "notes_on_the_results": {"notes": ["Learned potentials relaxed some other structures of this formula and put them higher, and DFT didn't calculate them, so one may still be lower. The nearest are in space groups Pnma and P-6m2, and are estimated to lie about 35 and 35 meV per atom higher.", "The relaxed crystal is itself among the listed phases, one from the Materials Project, and the Materials Project or the COD lists a sample in its space group.", "No lower state came from starting with parallel spins.", "It has no gap, as the valence and conduction bands overlap, by at least 0.48 eV."]}, "run_times": {"relaxation_and_ground_state": ["r²SCAN single point, 5 runs (6 atoms): from 4 s (108 k-points, spin-polarised) to 31 s (405 k-points, spin-polarised, light settings) on 4 vCPUs, summing to 59 s.", "r²SCAN relaxation (6 atoms, 405 k-points, 4 steps): 9 s on 4 vCPUs (AMD EPYC).", "r²SCAN single point with band energies, 2 runs (6 atoms, 500 k-points): 9 s (bands at 12 k-points) and 10 s (bands at 158 k-points) on 4 vCPUs (AMD EPYC).", "r²SCAN single point with band energies (6 atoms, 500 k-points, bands at 442 k-points): 8 s on 16 vCPUs (Intel Xeon).", "Together these used 7.9 vCPU-minutes."]}}